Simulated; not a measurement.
{"formula": "Ba2CaSnSe4", "space_group": "P2/m", "property": "vacancy", "of": {"defect": "Ca vacancy", "charge": 0}, "method": {"name": "r²SCAN+rVV10 supercell, relaxed in a fixed cell", "program": "dft", "known_error": "In 25 pure metals the vacancy's energy was 0.3 eV from the measured one on average and up to 1.1 eV off, and five vacancies other than O's in compounds with a gap were 0.2 to 1.1 eV too low; no alloy or metallic compound was checked, and of magnetic compounds only two oxides, whose O vacancies were 0.3 and 0.9 eV too high."}, "notes": ["It is in a supercell of 64 atoms that repeats every 12.6 Å.", "In the compound the chemical potential of Ca is at most its element's, and wherever it is lower, the vacancy costs less by as much.", "This functional tends to spread holes that may really be localised, with a distortion and a deep level, and no starting structure was made to localise a single one.", "Only the neutral defect was calculated, though in a crystal with a gap a charged one may cost less.", "The values leave out spin–orbit coupling.", "The remaining notes are on the crystal's structure and ground state.", "The gap in r²SCAN+rVV10 is typically 20 to 30% too narrow, by our tests."], "caution": "Some of these results are doubtful; see the notes after them.", "values": {"formation_energy_with_its_atom_put_in_its_element_eV": 6.01, "the_same_with_no_atom_moved_eV": 6.74, "element_as": "fcc Ca (space group Fm-3m)", "change_of_net_moment_muB": 0.0}, "structure": {"cell": {"a": 7.681, "b": 4.445, "c": 7.739, "beta": 109.38}, "sites": [["Ba", "1a", 0, 0, 0], ["Ba", "1f", 0, 0.5, 0.5], ["Ca", "1e", 0.5, 0.5, 0], ["Sn", "1g", 0.5, 0, 0.5], ["Se", "2m", 0.2748, 0, 0.7617], ["Se", "2n", 0.2724, 0.5, 0.2532]], "relaxed_in": "r²SCAN+rVV10", "starting_structure": "a calculated one from the Alexandria database"}, "ground_state": {"method": "r²SCAN+rVV10", "program": "dft", "energy_above_hull_meV_per_atom": 75, "magnetic_order": "none"}, "notes_on_the_results": {"notes": ["Relaxing moves the nearest atoms: 6 Se by 0.11 Å outwards on average.", "The crystal's gap in r²SCAN+rVV10 is 1.71 eV, and the vacancy leaves 2.0 holes in the valence band or near it. Electrons or holes crowd the band of so small a cell, and an estimate of that, 0.11 eV, has been taken off the energy. Even so, the vacancy's energy can lie 0.5 eV from a lone one's.", "A learned potential (PET-OMat) gave DFT its first guess, and found no other low minimum by pushing the atoms around this vacancy. Four further starting structures for DFT had a new bond between two of the vacancy's anions. Those gave no clearly lower form. Also relaxed: the same site from a starting structure with bonded anions, 0.03 eV higher, but 0.08 eV lower without our estimates for crowded bands (its largest move is Sn's 0.30 Å and its shortest new contact is Se–Sn at 2.66 Å); the same site from a starting structure with bonded anions, 0.55 eV higher (its largest move is Se's 1.59 Å and its shortest new contact is Se–Se at 2.44 Å). A hybrid might put the form with bonded anions lowest, since a functional without exact exchange favours holes that are spread out. HSE with 34.5% exact exchange and spin–orbit coupling puts the Te–Te pair of CdTe's Cd vacancy 0.52 eV under the tetrahedral form (Kavanagh et al., arXiv:2103.00984)."]}, "run_times": {"this_property": ["The learned potential PET-OMat, relaxations of a supercell with a vacancy (63 atoms, 1 defect position): 42 s on 16 vCPUs (AMD EPYC).", "r²SCAN+rVV10 relaxation in a fixed cell, 7 runs (9 k-points): from 40 s (63 atoms, 6 steps) to 3.8 min (63 atoms, spin-polarised, 6 steps) on 16 vCPUs, summing to 13 min.", "r²SCAN+rVV10 single point, 15 runs (63 atoms): from 21 s (9 k-points) to 3.9 min (9 k-points, spin-polarised) on 16 vCPUs, summing to 22 min.", "r²SCAN+rVV10 single point, 2 runs (8 atoms): 14 s (96 k-points) and 15 s (72 k-points) on 4 vCPUs (Intel Xeon).", "Together these used 9.6 vCPU-hours.", "Its runs, timed or not, include those on the perfect crystal, but not any shared ones behind its element's energy."]}}